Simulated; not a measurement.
{"material": "amorphous Al₀.₈Ge₀.₂O₁.₆ on GaN", "family": "amorphous insulators on GaN and silicon carbide", "design": {"channel": "GaN", "host": "Al", "guest": "Ge", "share": 0.2, "nitrogen": 0}, "what": "one periodic stack of amorphous Al₀.₈Ge₀.₂O₁.₆ and GaN(0001), with two interfaces", "formula": "Al40Ga120Ge10H18N120O89", "method": "Quenched from the melt with the learned potential PET-MAD, and partly relaxed in r²SCAN with the channel's inner planes held. The barriers use this stack's line-up, HSE06 edges for the channel, and dielectric-dependent PBE0 edges for the vibrating glass. The channel is two mirrored halves, whose backs are capped with hydrogen and face each other across a gap.", "check_against_measurements": {"summary": "Barriers for holes were compared with 18 photoemission values from three groups, mostly of simple oxides on GaN. A change of insulator within one group's values was 0.63 eV off, against 1.03 eV for predicting no change, but among the metal oxides alone it was hardly better than predicting no change. Barriers for electrons failed the same check (1.6 eV off, no better than no change), and oxynitrides, the interface's own dipole and the other properties are unchecked.", "properties": {"barrier for holes": {"bar": "missed, with an error in a change of 0.63 eV, where 0.5 was allowed and predicting no change gives 1.03", "least_change_taken_as_resolved": "0.65 eV"}}, "failed": {"barrier for electrons": "an error in a change of 1.63 eV, against a bar of 0.50 and 1.60 for predicting no change"}}, "known_limit": "Against 12 measured cases on GaN and SiC, ten of this method's conduction edges were within about 0.8 eV, as often high as low. MgO's was about 3 eV too low, and that of an oxide of Al and Ti 1.5 eV too high. So a change in the barrier for electrons between insulators was no better than predicting none.", "caveats": ["By our own rule, a cell is partly crystallised if its cations' strongest Bragg peak is over half a perfect crystal's. Glassy ones have 0.15 to 0.4 of it, and some lie between.", "The hybrid's gaps of these glasses can miss those of real films by about 2 eV either way. Silica's is 9.9 eV against a measured 8.9 (Afanas'ev and Stesmans, 2000), and MgO's barriers on GaN are 2.3 eV for holes and 0.1 for electrons, against a measured 1.2 and 2.8 (Supardan and colleagues, 2019)."], "against_photoemission": "This very pair wasn't compared. In the check's Al₂O₃ on GaN, the insulator's conduction edge over the channel's valence edge is 0.13 eV above the median of 3 series of measurements (whose values span 0.8 eV), and the barrier for holes is within 0.1 eV of the median of 2 series of measurements (whose values span 0.8 eV). This design may miss by another amount.", "quench_ps": 13.8, "partly_crystallised": false, "strongest_bragg_peak_of_the_cations": 0.247, "barriers_ev": {"electrons": 2.703, "holes": 0.939}, "r2scan_gap_at_one_k_point_ev": 1.382, "largest_force_left_ev_angstrom": 0.222, "structure_from_learned_potential": {"lattice_angstrom": [[9.567, 5.524, 0.0], [-9.567, 5.524, 0.0], [0.0, 0.0, 47.276]], "sites_fractional": [["Ga", 0.9932, 0.4969, 0.597], ["Ga", 0.1646, 0.8296, 0.5922], ["Ga", 1.0, 0.9982, 0.591], ["Ga", 0.1733, 0.3308, 0.594], ["Ga", 0.3219, 0.6633, 0.596], ["Ga", 0.3316, 0.1621, 0.5922], ["Ga", 0.4993, 0.4976, 0.5905], ["Ga", 0.6627, 0.8253, 0.591], ["Ga", 0.4973, 0.9959, 0.5914], ["Ga", 0.6618, 0.3272, 0.5948], ["Ga", 0.8369, 0.6718, 0.5906], ["Ga", 0.8276, 0.1572, 0.5931], ["N", 0.157, 0.6583, 0.5801], ["N", 0.3311, 0.9944, 0.5789], ["N", 0.1672, 0.1654, 0.5784], ["N", 0.3324, 0.5028, 0.5806], ["N", 0.4926, 0.8261, 0.5802], ["N", 0.4997, 0.3302, 0.5794], ["N", 0.6656, 0.6622, 0.578], ["N", 0.8303, 0.9941, 0.579], ["N", 0.6657, 0.1645, 0.5795], ["N", 0.8286, 0.4963, 0.5816], ["N", 0.0026, 0.834, 0.5777], ["N", 0.9993, 0.3301, 0.5836], ["Ga", 0.1654, 0.6652, 0.5389], ["Ga", 0.3327, 0.9991, 0.538], ["Ga", 0.1672, 0.1669, 0.5379], ["Ga", 0.3328, 0.5011, 0.5388], ["Ga", 0.4981, 0.8317, 0.5386], ["Ga", 0.5005, 0.3325, 0.5383], ["Ga", 0.6667, 0.6663, 0.5373], ["Ga", 0.8332, 0.9994, 0.5379], ["Ga", 0.6666, 0.1667, 0.5383], ["Ga", 0.833, 0.4988, 0.5392], ["Ga", 0.0009, 0.8338, 0.5374], ["Ga", 0.0004, 0.3336, 0.5398], ["N", 0.0, 0.5, 0.525], ["N", 0.1667, 0.8333, 0.525], ["N", 0.0, 0.0, 0.525], ["N", 0.1667, 0.3333, 0.525], ["N", 0.3333, 0.6667, 0.525], ["N", 0.3333, 0.1667, 0.525], ["N", 0.5, 0.5, 0.525], ["N", 0.6667, 0.8333, 0.525], ["N", 0.5, 0.0, 0.525], ["N", 0.6667, 0.3333, 0.525], ["N", 0.8333, 0.6667, 0.525], ["N", 0.8333, 0.1667, 0.525], ["Ga", 0.0, 0.5, 0.4836], ["Ga", 0.1667, 0.8333, 0.4836], ["Ga", 0.0, 0.0, 0.4836], ["Ga", 0.1667, 0.3333, 0.4836], ["Ga", 0.3333, 0.6667, 0.4836], ["Ga", 0.3333, 0.1667, 0.4836], ["Ga", 0.5, 0.5, 0.4836], ["Ga", 0.6667, 0.8333, 0.4836], ["Ga", 0.5, 0.0, 0.4836], ["Ga", 0.6667, 0.3333, 0.4836], ["Ga", 0.8333, 0.6667, 0.4836], ["Ga", 0.8333, 0.1667, 0.4836], ["N", 0.1667, 0.6667, 0.4701], ["N", 0.3333, 1.0, 0.4701], ["N", 0.1667, 0.1667, 0.4701], ["N", 0.3333, 0.5, 0.4701], ["N", 0.5, 0.8333, 0.4701], ["N", 0.5, 0.3333, 0.4701], ["N", 0.6667, 0.6667, 0.4701], ["N", 0.8333, 1.0, 0.4701], ["N", 0.6667, 0.1667, 0.4701], ["N", 0.8333, 0.5, 0.4701], ["N", 0.0, 0.8333, 0.4701], ["N", 1.0, 0.3333, 0.4701], ["Ga", 0.1667, 0.6667, 0.4287], ["Ga", 0.3333, 1.0, 0.4287], ["Ga", 0.1667, 0.1667, 0.4287], ["Ga", 0.3333, 0.5, 0.4287], ["Ga", 0.5, 0.8333, 0.4287], ["Ga", 0.5, 0.3333, 0.4287], ["Ga", 0.6667, 0.6667, 0.4287], ["Ga", 0.8333, 1.0, 0.4287], ["Ga", 0.6667, 0.1667, 0.4287], ["Ga", 0.8333, 0.5, 0.4287], ["Ga", 0.0, 0.8333, 0.4287], ["Ga", 1.0, 0.3333, 0.4287], ["N", 0.0, 0.5, 0.4151], ["N", 0.1667, 0.8333, 0.4151], ["N", 0.0, 0.0, 0.4151], ["N", 0.1667, 0.3333, 0.4151], ["N", 0.3333, 0.6667, 0.4151], ["N", 0.3333, 0.1667, 0.4151], ["N", 0.5, 0.5, 0.4151], ["N", 0.6667, 0.8333, 0.4151], ["N", 0.5, 0.0, 0.4151], ["N", 0.6667, 0.3333, 0.4151], ["N", 0.8333, 0.6667, 0.4151], ["N", 0.8333, 0.1667, 0.4151], ["Ga", 0.0, 0.5, 0.3737], ["Ga", 0.1667, 0.8333, 0.3737], ["Ga", 0.0, 0.0, 0.3737], ["Ga", 0.1667, 0.3333, 0.3737], ["Ga", 0.3333, 0.6667, 0.3737], ["Ga", 0.3333, 0.1667, 0.3737], ["Ga", 0.5, 0.5, 0.3737], ["Ga", 0.6667, 0.8333, 0.3737], ["Ga", 0.5, 0.0, 0.3737], ["Ga", 0.6667, 0.3333, 0.3737], ["Ga", 0.8333, 0.6667, 0.3737], ["Ga", 0.8333, 0.1667, 0.3737], ["N", 0.1667, 0.6667, 0.3602], ["N", 0.3333, 1.0, 0.3602], ["N", 0.1667, 0.1667, 0.3602], ["N", 0.3333, 0.5, 0.3602], ["N", 0.5, 0.8333, 0.3602], ["N", 0.5, 0.3333, 0.3602], ["N", 0.6667, 0.6667, 0.3602], ["N", 0.8333, 1.0, 0.3602], ["N", 0.6667, 0.1667, 0.3602], ["N", 0.8333, 0.5, 0.3602], ["N", 0.0, 0.8333, 0.3602], ["N", 1.0, 0.3333, 0.3602], ["H", 0.3333, 1.0, 0.3386], ["H", 0.1667, 0.1667, 0.3386], ["H", 0.3333, 0.5, 0.3386], ["H", 0.5, 0.8333, 0.3386], ["H", 0.6667, 0.6667, 0.3386], ["H", 0.6667, 0.1667, 0.3386], ["H", 0.8333, 0.5, 0.3386], ["H", 0.0, 0.8333, 0.3386], ["H", 1.0, 0.3333, 0.3386], ["Ga", 0.007, 0.5067, 0.0023], ["Ga", 0.1605, 0.8333, 0.9997], ["Ga", 0.0044, 0.0042, 0.9999], ["Ga", 0.1707, 0.3385, 0.001], ["Ga", 0.3376, 0.6754, 0.9991], ["Ga", 0.3342, 0.1676, 0.0035], ["Ga", 0.503, 0.5064, 0.0012], ["Ga", 0.674, 0.839, 0.0015], ["Ga", 0.5108, 0.9987, 0.9963], ["Ga", 0.6732, 0.3387, 0.0004], ["Ga", 0.8345, 0.6677, 0.0006], ["Ga", 0.8411, 0.1742, 0.0011], ["N", 0.1704, 0.6734, 0.0147], ["N", 0.3387, 0.0004, 0.0099], ["N", 0.1728, 0.173, 0.0144], ["N", 0.3364, 0.5071, 0.0133], ["N", 0.5058, 0.838, 0.0137], ["N", 0.5028, 0.335, 0.0127], ["N", 0.6702, 0.6697, 0.0147], ["N", 0.8409, 0.0087, 0.0139], ["N", 0.6688, 0.169, 0.0128], ["N", 0.8375, 0.503, 0.014], ["N", 0.9979, 0.8344, 0.0146], ["N", 0.0048, 0.339, 0.0149], ["Ga", 0.1676, 0.6676, 0.0553], ["Ga", 0.3344, 0.9986, 0.0543], ["Ga", 0.1664, 0.1673, 0.0556], ["Ga", 0.3336, 0.5016, 0.0547], ["Ga", 0.5005, 0.8339, 0.0547], ["Ga", 0.5011, 0.3343, 0.0552], ["Ga", 0.6676, 0.6675, 0.0554], ["Ga", 0.8346, 0.0012, 0.0551], ["Ga", 0.6666, 0.1662, 0.0545], ["Ga", 0.8342, 0.5009, 0.0553], ["Ga", 0.9995, 0.8332, 0.0552], ["Ga", 0.0004, 0.3338, 0.0557], ["N", 0.0, 0.5, 0.0685], ["N", 0.1667, 0.8333, 0.0685], ["N", 0.0, 0.0, 0.0685], ["N", 0.1667, 0.3333, 0.0685], ["N", 0.3333, 0.6667, 0.0685], ["N", 0.3333, 0.1667, 0.0685], ["N", 0.5, 0.5, 0.0685], ["N", 0.6667, 0.8333, 0.0685], ["N", 0.5, 0.0, 0.0685], ["N", 0.6667, 0.3333, 0.0685], ["N", 0.8333, 0.6667, 0.0685], ["N", 0.8333, 0.1667, 0.0685], ["Ga", 0.0, 0.5, 0.1099], ["Ga", 0.1667, 0.8333, 0.1099], ["Ga", 0.0, 0.0, 0.1099], ["Ga", 0.1667, 0.3333, 0.1099], ["Ga", 0.3333, 0.6667, 0.1099], ["Ga", 0.3333, 0.1667, 0.1099], ["Ga", 0.5, 0.5, 0.1099], ["Ga", 0.6667, 0.8333, 0.1099], ["Ga", 0.5, 0.0, 0.1099], ["Ga", 0.6667, 0.3333, 0.1099], ["Ga", 0.8333, 0.6667, 0.1099], ["Ga", 0.8333, 0.1667, 0.1099], ["N", 0.1667, 0.6667, 0.1234], ["N", 0.3333, 1.0, 0.1234], ["N", 0.1667, 0.1667, 0.1234], ["N", 0.3333, 0.5, 0.1234], ["N", 0.5, 0.8333, 0.1234], ["N", 0.5, 0.3333, 0.1234], ["N", 0.6667, 0.6667, 0.1234], ["N", 0.8333, 1.0, 0.1234], ["N", 0.6667, 0.1667, 0.1234], ["N", 0.8333, 0.5, 0.1234], ["N", 0.0, 0.8333, 0.1234], ["N", 1.0, 0.3333, 0.1234], ["Ga", 0.1667, 0.6667, 0.1648], ["Ga", 0.3333, 1.0, 0.1648], ["Ga", 0.1667, 0.1667, 0.1648], ["Ga", 0.3333, 0.5, 0.1648], ["Ga", 0.5, 0.8333, 0.1648], ["Ga", 0.5, 0.3333, 0.1648], ["Ga", 0.6667, 0.6667, 0.1648], ["Ga", 0.8333, 1.0, 0.1648], ["Ga", 0.6667, 0.1667, 0.1648], ["Ga", 0.8333, 0.5, 0.1648], ["Ga", 0.0, 0.8333, 0.1648], ["Ga", 1.0, 0.3333, 0.1648], ["N", 0.0, 0.5, 0.1783], ["N", 0.1667, 0.8333, 0.1783], ["N", 0.0, 0.0, 0.1783], ["N", 0.1667, 0.3333, 0.1783], ["N", 0.3333, 0.6667, 0.1783], ["N", 0.3333, 0.1667, 0.1783], ["N", 0.5, 0.5, 0.1783], ["N", 0.6667, 0.8333, 0.1783], ["N", 0.5, 0.0, 0.1783], ["N", 0.6667, 0.3333, 0.1783], ["N", 0.8333, 0.6667, 0.1783], ["N", 0.8333, 0.1667, 0.1783], ["Ga", 0.0, 0.5, 0.2197], ["Ga", 0.1667, 0.8333, 0.2197], ["Ga", 0.0, 0.0, 0.2197], ["Ga", 0.1667, 0.3333, 0.2197], ["Ga", 0.3333, 0.6667, 0.2197], ["Ga", 0.3333, 0.1667, 0.2197], ["Ga", 0.5, 0.5, 0.2197], ["Ga", 0.6667, 0.8333, 0.2197], ["Ga", 0.5, 0.0, 0.2197], ["Ga", 0.6667, 0.3333, 0.2197], ["Ga", 0.8333, 0.6667, 0.2197], ["Ga", 0.8333, 0.1667, 0.2197], ["N", 0.1667, 0.6667, 0.2333], ["N", 0.3333, 1.0, 0.2333], ["N", 0.1667, 0.1667, 0.2333], ["N", 0.3333, 0.5, 0.2333], ["N", 0.5, 0.8333, 0.2333], ["N", 0.5, 0.3333, 0.2333], ["N", 0.6667, 0.6667, 0.2333], ["N", 0.8333, 1.0, 0.2333], ["N", 0.6667, 0.1667, 0.2333], ["N", 0.8333, 0.5, 0.2333], ["N", 0.0, 0.8333, 0.2333], ["N", 1.0, 0.3333, 0.2333], ["H", 0.3333, 1.0, 0.2549], ["H", 0.1667, 0.1667, 0.2549], ["H", 0.3333, 0.5, 0.2549], ["H", 0.5, 0.8333, 0.2549], ["H", 0.6667, 0.6667, 0.2549], ["H", 0.6667, 0.1667, 0.2549], ["H", 0.8333, 0.5, 0.2549], ["H", 0.0, 0.8333, 0.2549], ["H", 1.0, 0.3333, 0.2549], ["O", 0.2917, 0.5793, 0.8201], ["O", 0.526, 0.5217, 0.9631], ["Al", 0.7963, 0.4069, 0.6589], ["Al", 0.375, 0.4073, 0.654], ["O", 0.5214, 0.4356, 0.8698], ["Al", 0.6527, 0.2391, 0.8377], ["Al", 0.6311, 0.8195, 0.6927], ["O", 0.7685, 0.2566, 0.744], ["O", 0.1929, 0.3765, 0.8633], ["Al", 0.8276, 0.6192, 0.6916], ["Al", 0.6113, 0.9324, 0.6467], ["Al", 0.9212, 0.4519, 0.8326], ["O", 0.0383, 0.4082, 0.7199], ["Al", 0.0227, 0.8625, 0.6485], ["O", 0.6205, 0.0909, 0.8595], ["Al", 0.2125, 0.5416, 0.7856], ["Al", 0.7601, 0.1525, 0.8868], ["O", 0.2619, 0.6524, 0.6337], ["O", 0.8655, 0.5326, 0.9062], ["O", 0.3986, 0.6383, 0.7749], ["O", 0.7857, 0.3013, 0.8103], ["O", 0.3559, 0.1544, 0.6299], ["O", 0.0216, 0.3877, 0.9125], ["O", 0.9602, 0.5021, 0.6374], ["O", 0.7327, 0.9875, 0.6778], ["O", 0.7008, 0.3454, 0.9611], ["Al", 0.6978, 0.1942, 0.9454], ["Ge", 0.0133, 0.6296, 0.7834], ["O", 0.5408, 0.5203, 0.748], ["O", 0.3145, 0.792, 0.8622], ["Al", 0.1751, 0.6882, 0.9476], ["Al", 0.2538, 0.6068, 0.8546], ["O", 0.9024, 0.8519, 0.8245], ["O", 0.6116, 0.7778, 0.7282], ["O", 0.0341, 0.2009, 0.6684], ["O", 0.6305, 0.7944, 0.6298], ["O", 0.5077, 0.8779, 0.9019], ["Al", 0.6112, 0.8989, 0.9343], ["Al", 0.462, 0.6167, 0.8084], ["O", 0.0651, 0.8056, 0.7806], ["O", 0.5869, 0.7265, 0.9215], ["O", 0.1608, 0.3636, 0.7726], ["O", 0.9875, 0.7265, 0.6735], ["O", 0.7816, 0.0951, 0.6307], ["O", 0.9206, 0.6071, 0.8189], ["O", 0.0359, 0.5163, 0.9622], ["Al", 0.1591, 0.3641, 0.7353], ["O", 0.2777, 0.2148, 0.8827], ["O", 0.8567, 0.5184, 0.7647], ["O", 0.7174, 0.5211, 0.6621], ["O", 0.8097, 0.6416, 0.9613], ["O", 0.5245, 0.5063, 0.6301], ["Al", 0.7741, 0.4951, 0.938], ["O", 0.6135, 0.3656, 0.7755], ["O", 0.6926, 0.8433, 0.9635], ["O", 0.0625, 0.5305, 0.8596], ["O", 0.156, 0.3367, 0.9626], ["Al", 0.3379, 0.6596, 0.667], ["Al", 0.4626, 0.6155, 0.7433], ["O", 0.3992, 0.6021, 0.8712], ["O", 0.4997, 0.2165, 0.8237], ["O", 0.2314, 0.3161, 0.6301], ["O", 0.1296, 0.2082, 0.7237], ["O", 0.7834, 0.6372, 0.7252], ["O", 0.7174, 0.7335, 0.679], ["O", 0.0495, 0.0118, 0.964], ["Al", 0.0154, 0.5286, 0.8955], ["O", 0.7737, 0.6558, 0.8597], ["O", 0.8689, 0.8294, 0.9226], ["O", 0.4458, 0.1066, 0.6818], ["O", 0.1402, 0.0071, 0.6717], ["Ge", 0.47, 0.3188, 0.8001], ["Al", 0.6977, 0.494, 0.878], ["Al", 0.707, 0.7095, 0.9425], ["Ge", 0.0798, 0.0449, 0.7361], ["O", 0.1919, 0.655, 0.6857], ["O", 0.6034, 0.7625, 0.8206], ["Al", 0.0956, 0.6637, 0.6544], ["Ge", 0.462, 0.4062, 0.9337], ["Ge", 0.0418, 0.2073, 0.858], ["O", 0.6559, 0.288, 0.6346], ["O", 0.3055, 0.2211, 0.7858], ["O", 0.4012, 0.227, 0.9372], ["O", 0.9924, 0.0593, 0.8786], ["Al", 0.1655, 0.5901, 0.7215], ["O", 0.7867, 0.741, 0.7722], ["O", 0.1567, 0.687, 0.9111], ["O", 0.297, 0.539, 0.7254], ["O", 0.1646, 0.9493, 0.9158], ["O", 0.1089, 0.7926, 0.9619], ["O", 0.8613, 0.2233, 0.9618], ["O", 0.1531, 0.6318, 0.7573], ["Al", 0.7014, 0.5432, 0.7588], ["O", 0.3951, 0.5456, 0.6727], ["O", 0.7693, 0.0313, 0.9135], ["Al", 0.7742, 0.7822, 0.7371], ["Ge", 0.6789, 0.6517, 0.6459], ["O", 0.0667, 0.7968, 0.8673], ["Al", 0.5358, 0.7422, 0.888], ["O", 0.4921, 0.4774, 0.811], ["Al", 0.733, 0.7756, 0.8414], ["O", 0.7601, 0.3958, 0.8572], ["O", 0.0282, 0.0092, 0.6292], ["Al", 0.4636, 0.9512, 0.8732], ["O", 0.1323, 0.8085, 0.6306], ["Al", 0.0342, 0.8859, 0.9407], ["Al", 0.8585, 0.3402, 0.7143], ["O", 0.3669, 0.016, 0.8885], ["Al", 0.1495, 0.1551, 0.6519], ["O", 0.7047, 0.2338, 0.9108], ["Al", 0.3066, 0.1163, 0.9065], ["O", 0.8429, 0.7368, 0.6275], ["O", 0.3317, 0.7235, 0.9627], ["O", 0.0585, 0.18, 0.8225], ["O", 0.8131, 0.261, 0.678], ["O", 0.8989, 0.2364, 0.8625], ["Al", 0.8492, 0.9406, 0.8974], ["O", 0.0476, 0.5038, 0.801], ["O", 0.9178, 0.9261, 0.7225], ["Ge", 0.3518, 0.3982, 0.8786], ["O", 0.4913, 0.8171, 0.674], ["Ge", 0.0268, 0.3573, 0.9473], ["Ge", 0.2943, 0.1031, 0.6923], ["Al", 0.4892, 0.1386, 0.6459], ["Al", 0.9408, 0.7337, 0.8436], ["Al", 0.148, 0.2129, 0.7916], ["O", 0.0385, 0.0385, 0.7732], ["O", 0.5799, 0.0217, 0.9583], ["O", 0.505, 0.996, 0.6314], ["Al", 0.7578, 0.3336, 0.7748], ["O", 0.8548, 0.4753, 0.6955], ["O", 0.7078, 0.845, 0.8729], ["O", 0.6385, 0.5007, 0.9188], ["O", 0.2319, 0.0369, 0.7261], ["Ge", 0.8651, 0.1475, 0.6644], ["Al", 0.2046, 0.8449, 0.8885], ["O", 0.3099, 0.2602, 0.6768], ["O", 0.3515, 0.4433, 0.9153], ["Al", 0.9468, 0.8619, 0.7889]]}, "structure_after_r2scan": {"lattice_angstrom": [[9.567, 5.524, 0.0], [-9.567, 5.524, 0.0], [0.0, 0.0, 47.276]], "sites_fractional": [["Ga", 0.9905, 0.4961, 0.5976], ["Ga", 0.1612, 0.8279, 0.593], ["Ga", 0.9975, 0.9975, 0.5913], ["Ga", 0.1702, 0.3296, 0.5944], ["Ga", 0.3191, 0.6616, 0.5962], ["Ga", 0.3287, 0.1611, 0.5925], ["Ga", 0.4964, 0.4961, 0.5908], ["Ga", 0.6599, 0.8245, 0.5916], ["Ga", 0.4942, 0.9951, 0.592], ["Ga", 0.659, 0.3258, 0.5952], ["Ga", 0.8335, 0.6708, 0.5912], ["Ga", 0.8242, 0.1555, 0.5937], ["N", 0.1543, 0.6575, 0.5803], ["N", 0.3278, 0.9927, 0.5792], ["N", 0.1648, 0.1646, 0.5786], ["N", 0.3297, 0.5012, 0.5806], ["N", 0.4904, 0.8258, 0.5804], ["N", 0.4975, 0.3293, 0.5795], ["N", 0.6627, 0.6615, 0.5782], ["N", 0.8277, 0.9932, 0.5792], ["N", 0.663, 0.1635, 0.5797], ["N", 0.8262, 0.4956, 0.5819], ["N", 0.9997, 0.8328, 0.5781], ["N", 0.9962, 0.3289, 0.584], ["Ga", 0.1649, 0.6652, 0.5392], ["Ga", 0.3323, 0.9988, 0.5383], ["Ga", 0.167, 0.1668, 0.5381], ["Ga", 0.3325, 0.5009, 0.539], ["Ga", 0.4977, 0.8318, 0.5388], ["Ga", 0.5003, 0.3326, 0.5384], ["Ga", 0.6664, 0.6662, 0.5376], ["Ga", 0.8328, 0.9993, 0.5382], ["Ga", 0.6662, 0.1667, 0.5386], ["Ga", 0.8326, 0.4989, 0.5395], ["Ga", 0.0008, 0.8337, 0.5377], ["Ga", 0.9999, 0.3335, 0.54], ["N", 0.0, 0.5, 0.525], ["N", 0.1667, 0.8333, 0.525], ["N", 0.0, 0.0, 0.525], ["N", 0.1667, 0.3333, 0.525], ["N", 0.3333, 0.6667, 0.525], ["N", 0.3333, 0.1667, 0.525], ["N", 0.5, 0.5, 0.525], ["N", 0.6667, 0.8333, 0.525], ["N", 0.5, 0.0, 0.525], ["N", 0.6667, 0.3333, 0.525], ["N", 0.8333, 0.6667, 0.525], ["N", 0.8333, 0.1667, 0.525], ["Ga", 0.0, 0.5, 0.4836], ["Ga", 0.1667, 0.8333, 0.4836], ["Ga", 0.0, 0.0, 0.4836], ["Ga", 0.1667, 0.3333, 0.4836], ["Ga", 0.3333, 0.6667, 0.4836], ["Ga", 0.3333, 0.1667, 0.4836], ["Ga", 0.5, 0.5, 0.4836], ["Ga", 0.6667, 0.8333, 0.4836], ["Ga", 0.5, 0.0, 0.4836], ["Ga", 0.6667, 0.3333, 0.4836], ["Ga", 0.8333, 0.6667, 0.4836], ["Ga", 0.8333, 0.1667, 0.4836], ["N", 0.1667, 0.6667, 0.4701], ["N", 0.3333, 1.0, 0.4701], ["N", 0.1667, 0.1667, 0.4701], ["N", 0.3333, 0.5, 0.4701], ["N", 0.5, 0.8333, 0.4701], ["N", 0.5, 0.3333, 0.4701], ["N", 0.6667, 0.6667, 0.4701], ["N", 0.8333, 1.0, 0.4701], ["N", 0.6667, 0.1667, 0.4701], ["N", 0.8333, 0.5, 0.4701], ["N", 0.0, 0.8333, 0.4701], ["N", 1.0, 0.3333, 0.4701], ["Ga", 0.1667, 0.6667, 0.4287], ["Ga", 0.3333, 1.0, 0.4287], ["Ga", 0.1667, 0.1667, 0.4287], ["Ga", 0.3333, 0.5, 0.4287], ["Ga", 0.5, 0.8333, 0.4287], ["Ga", 0.5, 0.3333, 0.4287], ["Ga", 0.6667, 0.6667, 0.4287], ["Ga", 0.8333, 1.0, 0.4287], ["Ga", 0.6667, 0.1667, 0.4287], ["Ga", 0.8333, 0.5, 0.4287], ["Ga", 0.0, 0.8333, 0.4287], ["Ga", 1.0, 0.3333, 0.4287], ["N", 0.0, 0.5, 0.4151], ["N", 0.1667, 0.8333, 0.4151], ["N", 0.0, 0.0, 0.4151], ["N", 0.1667, 0.3333, 0.4151], ["N", 0.3333, 0.6667, 0.4151], ["N", 0.3333, 0.1667, 0.4151], ["N", 0.5, 0.5, 0.4151], ["N", 0.6667, 0.8333, 0.4151], ["N", 0.5, 0.0, 0.4151], ["N", 0.6667, 0.3333, 0.4151], ["N", 0.8333, 0.6667, 0.4151], ["N", 0.8333, 0.1667, 0.4151], ["Ga", 0.0, 0.5, 0.3737], ["Ga", 0.1667, 0.8333, 0.3737], ["Ga", 0.0, 0.0, 0.3737], ["Ga", 0.1667, 0.3333, 0.3737], ["Ga", 0.3333, 0.6667, 0.3737], ["Ga", 0.3333, 0.1667, 0.3737], ["Ga", 0.5, 0.5, 0.3737], ["Ga", 0.6667, 0.8333, 0.3737], ["Ga", 0.5, 0.0, 0.3737], ["Ga", 0.6667, 0.3333, 0.3737], ["Ga", 0.8333, 0.6667, 0.3737], ["Ga", 0.8333, 0.1667, 0.3737], ["N", 0.1667, 0.6667, 0.3602], ["N", 0.3333, 1.0, 0.3602], ["N", 0.1667, 0.1667, 0.3602], ["N", 0.3333, 0.5, 0.3602], ["N", 0.5, 0.8333, 0.3602], ["N", 0.5, 0.3333, 0.3602], ["N", 0.6667, 0.6667, 0.3602], ["N", 0.8333, 1.0, 0.3602], ["N", 0.6667, 0.1667, 0.3602], ["N", 0.8333, 0.5, 0.3602], ["N", 0.0, 0.8333, 0.3602], ["N", 1.0, 0.3333, 0.3602], ["H", 0.3333, 1.0, 0.3386], ["H", 0.1667, 0.1667, 0.3386], ["H", 0.3333, 0.5, 0.3386], ["H", 0.5, 0.8333, 0.3386], ["H", 0.6667, 0.6667, 0.3386], ["H", 0.6667, 0.1667, 0.3386], ["H", 0.8333, 0.5, 0.3386], ["H", 0.0, 0.8333, 0.3386], ["H", 1.0, 0.3333, 0.3386], ["Ga", 0.01, 0.5065, 0.0023], ["Ga", 0.1611, 0.8327, 0.9999], ["Ga", 0.0046, 0.0029, 0.0001], ["Ga", 0.1711, 0.335, 0.0011], ["Ga", 0.3399, 0.6781, 0.9989], ["Ga", 0.3384, 0.1731, 0.9952], ["Ga", 0.5045, 0.5054, 0.0], ["Ga", 0.6733, 0.84, 0.0023], ["Ga", 0.5081, 0.9996, 0.9973], ["Ga", 0.6721, 0.3387, 0.0012], ["Ga", 0.8352, 0.668, 0.0004], ["Ga", 0.8417, 0.1744, 0.0016], ["N", 0.1727, 0.6736, 0.0148], ["N", 0.3378, 0.0037, 0.0091], ["N", 0.1758, 0.17, 0.0131], ["N", 0.3377, 0.5073, 0.0124], ["N", 0.5057, 0.8392, 0.0143], ["N", 0.5022, 0.3353, 0.0125], ["N", 0.6704, 0.6693, 0.0143], ["N", 0.8405, 0.0085, 0.0141], ["N", 0.67, 0.1696, 0.0132], ["N", 0.84, 0.5039, 0.0136], ["N", 0.9984, 0.8328, 0.0149], ["N", 0.0064, 0.3387, 0.015], ["Ga", 0.168, 0.6681, 0.0552], ["Ga", 0.3344, 0.0012, 0.053], ["Ga", 0.1685, 0.1668, 0.0543], ["Ga", 0.3341, 0.5018, 0.0542], ["Ga", 0.5001, 0.8342, 0.0549], ["Ga", 0.499, 0.3328, 0.0542], ["Ga", 0.6672, 0.6667, 0.0551], ["Ga", 0.8348, 0.0013, 0.0551], ["Ga", 0.6665, 0.1663, 0.0546], ["Ga", 0.8345, 0.5011, 0.055], ["Ga", 0.9995, 0.8329, 0.0552], ["Ga", 0.0009, 0.3339, 0.0557], ["N", 0.0, 0.5, 0.0685], ["N", 0.1667, 0.8333, 0.0685], ["N", 0.0, 0.0, 0.0685], ["N", 0.1667, 0.3333, 0.0685], ["N", 0.3333, 0.6667, 0.0685], ["N", 0.3333, 0.1667, 0.0685], ["N", 0.5, 0.5, 0.0685], ["N", 0.6667, 0.8333, 0.0685], ["N", 0.5, 0.0, 0.0685], ["N", 0.6667, 0.3333, 0.0685], ["N", 0.8333, 0.6667, 0.0685], ["N", 0.8333, 0.1667, 0.0685], ["Ga", 0.0, 0.5, 0.1099], ["Ga", 0.1667, 0.8333, 0.1099], ["Ga", 0.0, 0.0, 0.1099], ["Ga", 0.1667, 0.3333, 0.1099], ["Ga", 0.3333, 0.6667, 0.1099], ["Ga", 0.3333, 0.1667, 0.1099], ["Ga", 0.5, 0.5, 0.1099], ["Ga", 0.6667, 0.8333, 0.1099], ["Ga", 0.5, 0.0, 0.1099], ["Ga", 0.6667, 0.3333, 0.1099], ["Ga", 0.8333, 0.6667, 0.1099], ["Ga", 0.8333, 0.1667, 0.1099], ["N", 0.1667, 0.6667, 0.1234], ["N", 0.3333, 1.0, 0.1234], ["N", 0.1667, 0.1667, 0.1234], ["N", 0.3333, 0.5, 0.1234], ["N", 0.5, 0.8333, 0.1234], ["N", 0.5, 0.3333, 0.1234], ["N", 0.6667, 0.6667, 0.1234], ["N", 0.8333, 1.0, 0.1234], ["N", 0.6667, 0.1667, 0.1234], ["N", 0.8333, 0.5, 0.1234], ["N", 0.0, 0.8333, 0.1234], ["N", 1.0, 0.3333, 0.1234], ["Ga", 0.1667, 0.6667, 0.1648], ["Ga", 0.3333, 1.0, 0.1648], ["Ga", 0.1667, 0.1667, 0.1648], ["Ga", 0.3333, 0.5, 0.1648], ["Ga", 0.5, 0.8333, 0.1648], ["Ga", 0.5, 0.3333, 0.1648], ["Ga", 0.6667, 0.6667, 0.1648], ["Ga", 0.8333, 1.0, 0.1648], ["Ga", 0.6667, 0.1667, 0.1648], ["Ga", 0.8333, 0.5, 0.1648], ["Ga", 0.0, 0.8333, 0.1648], ["Ga", 1.0, 0.3333, 0.1648], ["N", 0.0, 0.5, 0.1783], ["N", 0.1667, 0.8333, 0.1783], ["N", 0.0, 0.0, 0.1783], ["N", 0.1667, 0.3333, 0.1783], ["N", 0.3333, 0.6667, 0.1783], ["N", 0.3333, 0.1667, 0.1783], ["N", 0.5, 0.5, 0.1783], ["N", 0.6667, 0.8333, 0.1783], ["N", 0.5, 0.0, 0.1783], ["N", 0.6667, 0.3333, 0.1783], ["N", 0.8333, 0.6667, 0.1783], ["N", 0.8333, 0.1667, 0.1783], ["Ga", 0.0, 0.5, 0.2197], ["Ga", 0.1667, 0.8333, 0.2197], ["Ga", 0.0, 0.0, 0.2197], ["Ga", 0.1667, 0.3333, 0.2197], ["Ga", 0.3333, 0.6667, 0.2197], ["Ga", 0.3333, 0.1667, 0.2197], ["Ga", 0.5, 0.5, 0.2197], ["Ga", 0.6667, 0.8333, 0.2197], ["Ga", 0.5, 0.0, 0.2197], ["Ga", 0.6667, 0.3333, 0.2197], ["Ga", 0.8333, 0.6667, 0.2197], ["Ga", 0.8333, 0.1667, 0.2197], ["N", 0.1667, 0.6667, 0.2333], ["N", 0.3333, 1.0, 0.2333], ["N", 0.1667, 0.1667, 0.2333], ["N", 0.3333, 0.5, 0.2333], ["N", 0.5, 0.8333, 0.2333], ["N", 0.5, 0.3333, 0.2333], ["N", 0.6667, 0.6667, 0.2333], ["N", 0.8333, 1.0, 0.2333], ["N", 0.6667, 0.1667, 0.2333], ["N", 0.8333, 0.5, 0.2333], ["N", 0.0, 0.8333, 0.2333], ["N", 1.0, 0.3333, 0.2333], ["H", 0.3333, 1.0, 0.2549], ["H", 0.1667, 0.1667, 0.2549], ["H", 0.3333, 0.5, 0.2549], ["H", 0.5, 0.8333, 0.2549], ["H", 0.6667, 0.6667, 0.2549], ["H", 0.6667, 0.1667, 0.2549], ["H", 0.8333, 0.5, 0.2549], ["H", 0.0, 0.8333, 0.2549], ["H", 1.0, 0.3333, 0.2549], ["O", 0.2748, 0.5727, 0.8213], ["O", 0.5288, 0.5129, 0.9612], ["Al", 0.7879, 0.4047, 0.6597], ["Al", 0.3682, 0.405, 0.6546], ["O", 0.4884, 0.4531, 0.8671], ["Al", 0.6366, 0.237, 0.8397], ["Al", 0.6187, 0.8146, 0.6934], ["O", 0.7529, 0.2514, 0.7451], ["O", 0.1802, 0.3315, 0.8649], ["Al", 0.8175, 0.6163, 0.6928], ["Al", 0.602, 0.928, 0.6472], ["Al", 0.9059, 0.4521, 0.834], ["O", 0.0222, 0.3993, 0.7206], ["Al", 0.0155, 0.8609, 0.6493], ["O", 0.6018, 0.0906, 0.8618], ["Al", 0.1941, 0.5348, 0.7864], ["Al", 0.7425, 0.1427, 0.8887], ["O", 0.2567, 0.6478, 0.6336], ["O", 0.8815, 0.5375, 0.9126], ["O", 0.3801, 0.6285, 0.7753], ["O", 0.769, 0.2997, 0.8123], ["O", 0.3519, 0.1535, 0.63], ["O", 0.029, 0.3824, 0.9125], ["O", 0.9519, 0.4994, 0.6379], ["O", 0.7216, 0.9838, 0.6785], ["O", 0.6953, 0.3419, 0.962], ["Al", 0.6991, 0.1937, 0.9467], ["Ge", 0.9945, 0.6238, 0.7841], ["O", 0.5193, 0.5066, 0.7472], ["O", 0.3034, 0.8079, 0.8614], ["Al", 0.1776, 0.6862, 0.9478], ["Al", 0.24, 0.6279, 0.8537], ["O", 0.88, 0.8438, 0.8255], ["O", 0.5965, 0.7688, 0.7286], ["O", 0.0234, 0.1996, 0.6687], ["O", 0.6245, 0.7925, 0.6301], ["O", 0.4899, 0.8775, 0.9035], ["Al", 0.5898, 0.8901, 0.9362], ["Al", 0.4445, 0.6091, 0.8088], ["O", 0.0437, 0.7987, 0.7808], ["O", 0.5676, 0.7206, 0.9216], ["O", 0.1403, 0.3554, 0.7736], ["O", 0.9778, 0.7242, 0.6743], ["O", 0.7743, 0.0924, 0.6311], ["O", 0.9049, 0.605, 0.8204], ["O", 0.0552, 0.5126, 0.9631], ["Al", 0.1425, 0.3555, 0.7361], ["O", 0.3368, 0.2536, 0.9037], ["O", 0.8343, 0.5102, 0.7668], ["O", 0.7089, 0.5187, 0.6629], ["O", 0.8051, 0.6444, 0.9603], ["O", 0.5173, 0.5045, 0.6304], ["Al", 0.7568, 0.4852, 0.9377], ["O", 0.5892, 0.349, 0.7754], ["O", 0.6705, 0.8321, 0.9642], ["O", 0.0508, 0.5262, 0.8607], ["O", 0.1497, 0.3137, 0.9627], ["Al", 0.3277, 0.6539, 0.6673], ["Al", 0.4454, 0.6061, 0.7436], ["O", 0.3596, 0.6008, 0.8749], ["O", 0.4834, 0.217, 0.8262], ["O", 0.2241, 0.3137, 0.6307], ["O", 0.1118, 0.1991, 0.7244], ["O", 0.7659, 0.6267, 0.7261], ["O", 0.7091, 0.7325, 0.6796], ["O", 0.009, 0.9785, 0.9636], ["Al", 0.0146, 0.5226, 0.8978], ["O", 0.7516, 0.6502, 0.8609], ["O", 0.8383, 0.8075, 0.9216], ["O", 0.4366, 0.1051, 0.6824], ["O", 0.1318, 0.0051, 0.6724], ["Ge", 0.4525, 0.3129, 0.801], ["Al", 0.6536, 0.482, 0.8762], ["Al", 0.6803, 0.6976, 0.9438], ["Ge", 0.0652, 0.0366, 0.737], ["O", 0.1803, 0.6475, 0.6859], ["O", 0.5786, 0.7561, 0.8223], ["Al", 0.0839, 0.6601, 0.6555], ["Ge", 0.432, 0.3788, 0.9334], ["Ge", 0.0145, 0.186, 0.8587], ["O", 0.6498, 0.2871, 0.6349], ["O", 0.283, 0.214, 0.7894], ["O", 0.3635, 0.2037, 0.9539], ["O", 0.9759, 0.0429, 0.8798], ["Al", 0.1489, 0.5812, 0.722], ["O", 0.7652, 0.7325, 0.773], ["O", 0.1601, 0.687, 0.9109], ["O", 0.2797, 0.53, 0.7258], ["O", 0.1309, 0.9297, 0.9187], ["O", 0.0983, 0.7773, 0.9629], ["O", 0.8622, 0.224, 0.9621], ["O", 0.133, 0.6235, 0.7576], ["Al", 0.6777, 0.5315, 0.7598], ["O", 0.39, 0.5439, 0.6733], ["O", 0.7523, 0.0221, 0.9149], ["Al", 0.7591, 0.7735, 0.7377], ["Ge", 0.6718, 0.6497, 0.6466], ["O", 0.0525, 0.7944, 0.8676], ["Al", 0.5129, 0.7411, 0.889], ["O", 0.4922, 0.4816, 0.8084], ["Al", 0.7104, 0.7695, 0.8423], ["O", 0.7376, 0.3953, 0.8591], ["O", 0.0229, 0.0077, 0.6296], ["Al", 0.4456, 0.9575, 0.8765], ["O", 0.1235, 0.8042, 0.6313], ["Al", 0.9916, 0.8442, 0.9425], ["Al", 0.8431, 0.3349, 0.7154], ["O", 0.3466, 0.0114, 0.8951], ["Al", 0.1394, 0.1533, 0.6529], ["O", 0.6985, 0.2327, 0.9123], ["Al", 0.2839, 0.0923, 0.9186], ["O", 0.8361, 0.7347, 0.6281], ["O", 0.34, 0.7356, 0.9625], ["O", 0.0238, 0.1654, 0.8226], ["O", 0.7989, 0.2559, 0.6789], ["O", 0.8807, 0.2253, 0.8645], ["Al", 0.8269, 0.9276, 0.8985], ["O", 0.0317, 0.5015, 0.8022], ["O", 0.9049, 0.9153, 0.723], ["Ge", 0.3343, 0.4174, 0.8836], ["O", 0.4805, 0.8128, 0.6741], ["Ge", 0.0314, 0.351, 0.9475], ["Ge", 0.2854, 0.1017, 0.6933], ["Al", 0.4829, 0.1375, 0.6467], ["Al", 0.9199, 0.7283, 0.8454], ["Al", 0.1233, 0.2033, 0.7929], ["O", 0.0198, 0.0306, 0.7738], ["O", 0.5751, 0.0233, 0.9592], ["O", 0.4988, 0.9948, 0.6319], ["Al", 0.7379, 0.3249, 0.7762], ["O", 0.8472, 0.4732, 0.6961], ["O", 0.6849, 0.8409, 0.8733], ["O", 0.6132, 0.4613, 0.9161], ["O", 0.2208, 0.0338, 0.727], ["Ge", 0.8536, 0.1443, 0.6653], ["Al", 0.183, 0.8413, 0.8907], ["O", 0.3002, 0.2574, 0.6773], ["O", 0.3442, 0.4641, 0.9201], ["Al", 0.9251, 0.8539, 0.7899]]}, "definitions": "The barrier for holes is the channel's valence edge less the insulator's, and that for electrons is the insulator's conduction edge less the channel's. By our own rule, the glass's valence edge passes over one filled level for every 20 anions, which in oxides usually puts it 0.2 to 0.7 eV under the highest, and with nitrogen can put it further. Its conduction edge passes over up to as many empty levels that are spread over fewer than ten atoms.", "run_times": ["r²SCAN and HSE06 on the channel's crystal (4 atoms): 11 s on 16 vCPUs (Intel Xeon).", "melt, quench and vibrations of the glass with PET-MAD, 6 runs (117 atoms): 2,836 to 7,201 s each on 4 vCPUs (AMD EPYC).", "r²SCAN relaxation of the glass in the DFT code, 6 runs (117 atoms): 116 to 403 s each on 16 vCPUs (AMD EPYC, Intel Xeon).", "levels of the glass in the DFT code, once with HSE06 and twice with dielectric-dependent PBE0, 6 runs (117 atoms): 180 to 620 s each on 16 vCPUs (AMD EPYC, Intel Xeon).", "melt and quench of the insulator on the channel with PET-MAD, 10 runs (307 atoms): 769 to 2,313 s each on 16 vCPUs (AMD EPYC, Intel Xeon).", "r²SCAN relaxation of the stack in the DFT code, 10 runs (397 atoms): 311 to 1,126 s each on 16 vCPUs (AMD EPYC, Intel Xeon)."]}